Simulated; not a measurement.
{"formula": "Sr3CaCu", "space_group": "P2_1/m", "property": "magnetic ground state among collinear orders", "method": {"name": "r²SCAN", "program": "dft", "known_error": "On metals with no moment on V to Ni or in an f shell in our tests, it told rightly whether a magnet has a net moment or is an antiferromagnet in 4 of 7, gave moments to 7 of 18 that have no magnetic order, and made weak magnets' moments several times too large. Its competing phases and elements may have used any of our builds. Put on one zero, their energies agreed within 0.13 meV per atom in nine of ten, but about one magnetic run in fifty ended in another state."}, "notes": ["The moments are spins alone, and a site's is that within a sphere whose radius is about 0.4 of its atom's shortest bond.", "The polarisation is averaged over about 0.1 eV.", "r²SCAN can give a metal moments that are too large, or that the real one lacks, and can choose the wrong order."], "caution": "Some of these results are doubtful; see the notes after them.", "structure": {"cell": {"a": 10.203, "b": 4.329, "c": 11.02, "beta": 116.57}, "sites": [["Sr", "2e", 0.0246, 0.25, 0.1749], ["Sr", "2e", 0.6206, 0.25, 0.7675], ["Sr", "2e", 0.7602, 0.25, 0.458], ["Ca", "2e", 0.3259, 0.25, 0.8996], ["Cu", "2e", 0.4348, 0.25, 0.4609]], "relaxed_in": "r²SCAN", "starting_structure": "a calculated one from the Alexandria database"}, "values": {"magnetic_order": "ferromagnetic", "kind_of_order_is_decided_in_this_method": false, "net_moment_μB_per_formula_unit": 0.33, "magnetisation_T": 0.018, "site_moments_μB": {"Ca": 0.1}, "spin_polarisation_at_fermi_level_percent": 14, "list_of_orders": [{"order": "parallel spins", "energy_meV_per_magnetic_atom": 0}, {"order": "no moments", "energy_meV_per_magnetic_atom": 27}]}, "ground_state": {"method": "r²SCAN", "program": "dft", "energy_above_hull_meV_per_atom": 62}, "notes_on_the_results": {"notes": ["By their coarse meshes of k-points, the list's energies can be several meV off.", "The magnetic order is undecided, since no order with opposed spins was tried. The values are for parallel spins.", "This is the lowest state found from two collinear starts. The list's distances and energies, per Ca, are from rougher runs with fewer k-points, on the structure relaxed from parallel spins. With the two compared states relaxed and with the full k-points, the best other state lies 27 meV per Ca higher. Most of the moment lies outside the spheres of the atoms that count as magnetic, so these energies aren't couplings between those atoms' spins."]}}